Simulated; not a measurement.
{"formula": "Cs2SnBr6", "space_group": "Fm-3m", "property": "relaxed structure and ground state", "method": {"name": "BLYP", "program": "dft", "in_general": "The crystal is relaxed with density functional theory in a plane-wave PAW code, using BLYP, a GGA functional, with spin. DFT starts from a learned potential's guess (PET-MAD or PET-OMat) where that lies near the starting structure, and from the starting structure too where the guess goes far. A few collinear magnetic orders are tried wherever a moment survives, and the relaxation keeps the starting symmetry unless such an order lowers it. All this is at 0 K, for perfectly ordered crystals, without zero-point energy, spin–orbit coupling, a Hubbard U or long-range dispersion forces."}, "values": {"volume_Å3_per_atom": 44.06, "density_g_per_cm3": 3.62, "formation_energy_eV_per_atom": -1.257, "band_gap_eV": 1.31, "least_direct_gap_eV": 1.31, "magnetic_order": "none"}, "structure": {"cell": {"a": 11.662}, "sites": [["Cs", "8c", 0.25, 0.25, 0.25], ["Sn", "4a", 0, 0, 0], ["Br", "24e", 0.2318, 0, 0]], "relaxed_in": "BLYP", "starting_structure": "a calculated one from the Materials Project", "before_relaxation": {"space_group": "Fm-3m", "cell": {"a": 10.986}, "sites": [["Cs", "8c", 0.25, 0.25, 0.25], ["Sn", "4a", 0, 0, 0], ["Br", "24e", 0.2394, 0, 0]]}}, "notes_on_the_results": {"notes": ["Relaxed Cs₂SnBr₆: space group Fm-3m, 9 atoms in the primitive cell, 44.06 Å³ per atom, 3.62 g/cm³", "Neighbours: Cs has 12 Br at 4.13 Å [CsBr₁₂ cuboctahedron]. Sn has 6 Br at 2.70 Å [SnBr₆ octahedron]. Br has 1 Sn at 2.70 Å and 4 Cs at 4.13 Å.", "Formation energy: −1.257 eV per atom, from bcc Cs (space group Im-3m), grey Sn (space group Fd-3m) and solid Br₂ (space group Cmce).", "Magnetism: no moments survive from a start with parallel spins.", "Band gap (BLYP): 1.31 eV, direct, at Γ."]}, "run_times": {"this_calculation": ["BLYP single point (9 atoms, 3×3×3 k-mesh, spin-polarised): 9 s on 4 vCPUs (AMD EPYC).", "BLYP relaxation, 3 runs (9 atoms): from 5 s (3×3×3 k-mesh, 2 steps) to 12 s (3×3×3 k-mesh, 6 steps) on 4 vCPUs, summing to 22 s.", "BLYP single point with band energies, 2 runs (9 atoms, 3×3×3 k-mesh): 5 s (bands at 2 k-points) and 6 s (bands at 22 k-points) on 4 vCPUs.", "Together these used 2.8 vCPU-minutes."]}}